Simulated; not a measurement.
{"formula": "Sr3CeTh2P6", "space_group": "C2/m", "property": "effective masses", "method": {"name": "r²SCAN+rVV10 without spin–orbit coupling or phonons, as the bare bands' conductivity masses, averaged over each edge's carriers at 300 K", "program": "The DFT code and BoltzTraP2 26.3.1"}, "notes": ["A carrier's mass is the harmonic mean over directions.", "The distance to the next band is the least at one k-point, among the states within 0.1 eV of the edge.", "A density-of-states mass gives the effective density of states at 300 K, and can lie under the conductivity mass where a band isn't parabolic.", "In reality an actinide's 5f bands are much changed by spin–orbit coupling and by correlation, which are left out, so the figures for any edge that is made of them are only a rough guide.", "Coordinates of k are in the reciprocal axes of the conventional cell.", "The remaining notes are on the crystal's structure and ground state.", "r²SCAN leaves the 4f electron of trivalent Ce at the Fermi level, which can make an insulator a metal. A partly filled 4f shell has several states in r²SCAN, and a calculation can end in one that is up to 0.1 eV per atom above the lowest."], "caution": "Some of these results are doubtful; see the notes after them.", "structure": {"cell": {"a": 7.339, "b": 12.713, "c": 7.398, "beta": 109.31}, "sites": [["Sr", "2a", 0, 0, 0], ["Sr", "4g", 0, 0.3332, 0], ["Ce", "2d", 0, 0.5, 0.5], ["Th", "4h", 0, 0.1666, 0.5], ["P", "4i", 0.2448, 0, 0.723], ["P", "8j", 0.2393, 0.3352, 0.7235]], "relaxed_in": "r²SCAN+rVV10", "starting_structure": "a calculated one from the Alexandria database"}, "values": {"electron_mass_mₑ": 27, "electron_masses_by_direction_mₑ": {"at 6° from the normal to the ab plane": 24, "along b": 27, "at 6° from a": 31}, "electron_density_of_states_mass_mₑ": 13, "effective_density_of_conduction_states_at_300_K_per_cm3": 1.2e+21, "conduction_bottom_at": "near k = (0.66, 0, −0.35)", "distance_to_the_next_conduction_band_eV": 0.0, "hole_mass_mₑ": 0.84, "hole_masses_by_direction_mₑ": {"along a": 0.74, "along b": 0.74, "normal to the ab plane": 1.1}, "hole_density_of_states_mass_mₑ": 1.4, "effective_density_of_valence_states_at_300_K_per_cm3": 4.1e+19, "valence_top_at": "Γ", "distance_to_the_next_valence_band_eV": 0.0}, "ground_state": {"method": "r²SCAN+rVV10", "program": "dft", "energy_above_hull_meV_per_atom": 1, "magnetic_order": "none"}, "notes_on_the_results": {"notes": ["Two bands meet at the valence top, to within 5 meV.", "HSE06 puts the conduction bottom at zone-boundary point k = (0, 1, 0), so the electrons' masses may differ from these.", "The conduction band may be cerium's 4f, which r²SCAN misplaces.", "The remaining notes are on the crystal's structure and ground state.", "At its size, the gap in r²SCAN+rVV10 is typically 20 to 40% too narrow, by our tests, and can be under half the real one.", "Its Ce comes out tetravalent, with no moment, which is doubtful in a compound without N, O, F or Cl: in our tests Ce was trivalent in all 30 such compounds that had a gap and a measured structure, though most of their formulas ask for that. So the real crystal, if it exists, may have moments on Ce, and then a narrower gap or none, whatever the method's usual error."], "on_the_method": {"known_error": "We have no test on bands as narrow as its electrons', whose masses depend strongly on the functional, and whose real carriers often hop as small polarons."}}, "run_times": {"this_property": ["r²SCAN+rVV10 single point with band energies, 6 runs (12 atoms, 80 k-points): from 10 s (bands at 95 k-points) to 51 s (bands at 266 k-points) on 16 vCPUs (Intel Xeon), summing to 2.3 min.", "r²SCAN+rVV10 single point with band energies (12 atoms, 80 k-points, bands at 1 k-point): 8 s on 4 vCPUs (AMD EPYC).", "BoltzTraP2, band interpolation and Boltzmann transport (12 atoms, 15 bands, 670 irreducible k-points): 39 s on 4 vCPUs (AMD EPYC).", "Together these used 40 vCPU-minutes."]}}